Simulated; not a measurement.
{"formula": "NbFe5", "space_group": "F-43m", "property": "relaxed structure and formation energy", "method": {"name": "r²SCAN", "program": "dft", "known_error": "On magnetic metals in our tests, it missed measured formation enthalpies by 0.08 eV per atom and volumes by 2% on average. Its competing phases and elements may have used one too. Put on one zero, their energies agreed within 0.13 meV per atom in nine of ten, but about one magnetic run in fifty ended in another state."}, "notes": ["A learned potential took the relaxation's first steps, and DFT finished it. No distortion of lower symmetry was looked for, except any that an order of spins or orbitals brings, so the crystal may be unstable against one.", "The hull is built from a list of measured and predicted phases of these elements, in the same method. Most of those were relaxed by a learned potential and then loosely by DFT, which in a few left the potential's cell as it was.", "In our tests the cohesive energies of 22 transition metals missed by 0.4 eV per atom on average, and a compound carries its elements' errors in proportion.", "The states at the Fermi level are averaged over about 0.1 eV.", "A label such as Fe1 counts that element's sites, in the structure's order.", "The formation energy is relative to bcc Nb and ferromagnetic bcc Fe.", "Our list of phases has no other structure of this formula, so none was compared.", "r²SCAN puts the magnetic metals Cr, Fe and Co too low in energy beside many of their compounds, so one that has been made can seem unstable, most of all where that element is among its competing phases. In our tests, the formation energies of CoSb, Co₂P, Zr₂Co, HfCo₂, FeGe, FeSi and Cr₃Si lay about 0.1 to 0.2 eV per atom above measured ones, but those of Pt's alloys with Cr or Fe (CrPt₃, FePt, FePt₃ and Fe₃Pt) lay about as far below.", "r²SCAN can give a metal moments that are too large, or that the real one lacks, and can choose the wrong order."], "values": {"formation_energy_eV_per_atom": -0.019, "energy_above_hull_meV_per_atom": 0, "cohesive_energy_eV_per_atom": 4.98, "band_gap_eV": 0.0, "states_at_fermi_level_per_eV_per_atom": 0.6, "unenhanced_sommerfeld_coefficient_mJ_per_K2_per_mol_of_atoms": 1.42, "density_g_per_cm3": 7.99, "volume_Å3_per_atom": 12.89, "magnetic_order": "ferrimagnetic", "kind_of_order_is_decided_in_this_method": true, "net_moment_μB_per_formula_unit": 11.57, "dimensions_of_bonding": 3, "is_polar": false, "nearest_neighbours_Å": {"Fe–Fe": 2.38, "Nb–Fe": 2.8}, "neighbours": {"Nb": "16 Fe (12 at 2.80 and 4 at 2.93 Å)", "Fe1": "12 Fe at 2.80 Å and 4 Nb at 2.93 Å", "Fe2": "9 Fe (3 at 2.38, 3 at 2.40 and 3 at 2.80 Å) and 3 Nb at 2.80 Å [icosahedron]"}, "lowest_mixture_of_other_formulas": [{"formula": "NbFe2", "space_group": "P6_3/mmc", "share_of_atoms": 0.5, "formation_energy_eV_per_atom": -0.024, "structure_is_from": "the Materials Project"}, {"formula": "Fe", "share_of_atoms": 0.5}], "energy_above_that_mixture_meV_per_atom": -7}, "structure": {"cell": {"a": 6.763}, "sites": [["Nb", "4a", 0, 0, 0], ["Fe", "4c", 0.25, 0.25, 0.25], ["Fe", "16e", 0.6246, 0.6246, 0.6246]], "relaxed_in": "r²SCAN", "before_relaxation": {"source": "a calculated one from the Alexandria database", "space_group": "F-43m", "cell": {"a": 6.728}, "sites": [["Nb", "4a", 0, 0, 0], ["Fe", "4c", 0.25, 0.25, 0.25], ["Fe", "16e", 0.6246, 0.6246, 0.6246]]}}, "notes_on_the_results": {"notes": ["The relaxed crystal is itself among the listed phases, one from Alexandria."]}, "run_times": {"relaxation_and_ground_state": ["The learned potential PET-OMat, first guess at the structure, which DFT may not use (6 atoms): 7 s on 4 vCPUs (AMD EPYC).", "r²SCAN single point, 3 runs (6 atoms, spin-polarised): from 7 s (5×5×5 k-mesh) to 27 s (8×8×8 k-mesh, light settings) on 4 vCPUs (AMD EPYC), summing to 52 s.", "r²SCAN relaxation (6 atoms, 8×8×8 k-mesh, spin-polarised, 6 steps): 16 s on 4 vCPUs (AMD EPYC).", "r²SCAN relaxation, 3 runs (12 atoms, spin-polarised): from 17 s (256 k-points, 7 steps) to 40 s (256 k-points, 8 steps) on 16 vCPUs (AMD EPYC), summing to 87 s.", "r²SCAN single point, 9 runs: from 5 s (6 atoms, 8×8×8 k-mesh, light settings) to 38 s (12 atoms, 256 k-points, spin-polarised, light settings) on 4 vCPUs (AMD EPYC), summing to 2.8 min.", "r²SCAN single point, 3 runs (12 atoms, spin-polarised): from 12 s to 19 s (both of those: 256 k-points, light settings) on 16 vCPUs (AMD EPYC), summing to 49 s.", "r²SCAN single point with band energies (6 atoms, 11×11×11 k-mesh, bands at 108 k-points, spin-polarised): 18 s on 4 vCPUs (AMD EPYC).", "Together these used 54 vCPU-minutes."]}}